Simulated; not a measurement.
{"title": "Ligand exchange on a hydrogen-ended face, on Ge(111), with one H on each top Ge atom: MoO₂Cl₂ binds at Ge–H and loses Cl as HCl", "sort": "ligand exchange on a hydrogen-ended face", "process": "Steps of this sort occur in a precursor's half-cycle of atomic layer deposition. These molecules and this surface are one of many combinations that were calculated for comparison, and need not be a working process.", "equation": "Ge–H* + MoO₂Cl₂ → Ge–MoO₂Cl* + HCl", "notation": "A star marks what is bound to the surface.", "surface": "Ge(111), with one H on each top Ge atom", "molecules": ["MoO₂Cl₂, dichlorodioxomolybdenum", "HCl, hydrogen chloride"], "series": [{"series": "on several surfaces: MoO₂Cl₂ binds at X–H and loses Cl as HCl", "what_changes": "the surface", "here": "Ge(111), with one H on each top Ge atom"}], "method": {"slab": "The slab was cut from the bulk crystal, with 3 bilayers and an H-capped back. The lowest bilayer and its H are held. The cell has r²SCAN+rVV10's own lattice constants. For this record DFT relaxed all but the 27 held atoms of the slab's 72 (Ge₅₄H₁₈), in a periodic cell of 12.00 by 12.00 Å at 120° (1.25 nm²) that is 27.5 Å high.", "dft": "Plane-wave PAW DFT in our DFT code, with a cutoff of 540 eV (around which the plane waves fade out), a 2×2 mesh of k-points shifted from Γ by 0.5 and 0.5 of a step, Gaussian smearing of 0.01 eV and a dipole correction. Each gas is one molecule in a box, at the same cutoff. Structures were converged on r²SCAN+rVV10's own forces, to 0.03 eV/Å unless a doubt says otherwise, by our optimiser, in which a learned potential only chooses the next point. Each energy is then a single point with a search for lower electronic states, magnetic ones included. The values in HSE06-D3(BJ), rev-vdW-DF2 and RPBE are such single points on r²SCAN+rVV10's structures, and not those methods' own minima or saddles. RPBE has no dispersion term, so can put a state that dispersion binds, as it does a large adsorbed molecule, far too high.", "search": "Paths were searched with the potential PET-MAD (PET-MAD-S 1.6, learned from r²SCAN without spin), with D3(BJ) added. From 2 choices of reacting atoms it relaxed 224 poses with the bonds half made, tried to climb from 32 of them to saddles, and drove the bonds from 20 other starts, and found 46 paths, repeats included. A second learned potential made 137 further searches for saddles and relaxed 200 poses of the adsorbed gas. 6 of the lowest paths were then tried in DFT. The record gives one that runs downhill from the gas if there is one, and otherwise the lowest, preferring those without side reactions. Each saddle has a negative curvature in DFT, and was followed down on both sides. A lower path, or another reaction altogether, may exist. Any barrier between the gas and the path's start wasn't searched for in DFT.", "clusters": "A value “on a cluster” is the slab's in HSE06-D3(BJ), plus the named method's less HSE06-D3(BJ)'s on H10Cl2Ge4MoO2, which is cut from each structure around the reacting atoms, with H on its 9 cut bonds. A gas is its own cluster. Those runs are our DFT code's, all-electron and scalar-relativistic, with the functionals in x2c-TZVPPall with added diffuse functions, and with no counterpoise correction. CCSD(T) is on restricted Hartree–Fock orbitals, with a frozen core and frozen natural orbitals, in x2c-TZVPPall, and MP2 adds the step to x2c-QZVPPall with diffuse functions, without extrapolating. Whatever the cluster leaves out, such as most of a molecule's binding by dispersion, stays the hybrid's. As a test of the cut, the change from r²SCAN+rVV10 to HSE06-D3(BJ) in the barrier differs by 0.03 eV between cluster and slab, or 2% of that value.", "zero_point_terms": "They are harmonic, from the vibrations of 10 atoms at and around the reacting bonds, with all the others held. Each is for r²SCAN+rVV10's own states, and needn't suit a method whose value is between others.", "warnings": "The optimiser's points go through the program's interface for dynamics, which can warn of a trajectory's energy whenever the search jumps to an unrelated structure. A real change of electronic state at a given structure shows against its single point, and is then listed as a doubt."}, "known_errors": ["This sort of step hasn't been checked against measurements. Where 17 of our saddles' energies from the gas were set against experiments, mostly for small molecules on silicon and metals, r²SCAN+rVV10 was off by 0.38 eV on average (70% of their mean size), and too low in 16. On the same structures the error was 0.30 eV (55%) in rev-vdW-DF2, 0.28 eV (51%) in RPBE.", "In 97 random steps of this kind, searched with one potential, a second search with twice the tries found a path more than 0.1 eV lower, or one with no barrier, in 16, where barriers averaged 0.9 eV. Three slower ones hadn't ended, and neither search can find a mechanism that wasn't among its routes.", "On our structures, mostly of non-metals, VASP's single points repeated 133 of r²SCAN+rVV10's barriers to 0.008 eV on average (1% of their mean size), and 159 reaction energies to 0.012 eV (1%). A finer k-mesh moved such values by under 0.01 eV on average (under 1%), and by 0.17 eV at most.", "Energies are electronic ones, extrapolated to no smearing, with no zero-point, thermal or entropy terms and no spin–orbit coupling. They hold for this slab and coverage, and the slab's size wasn't varied for this case."], "reacting_bonds": {"site_and_mechanism": "at a GeH bonded to three Ge, with that group's own hydrogen", "bonds_to_form": ["H67–Cl77", "Mo73–Ge49"], "bonds_to_break": ["Ge49–H67"], "bonds_free_to_break_or_stay": ["Mo73–Cl77"]}, "outcome": "One saddle was found on the path.", "values": [{"quantity": "barrier", "definition": "The energy of the saddle less that of the adsorbed complex. The path itself starts 0.07 eV above the latter, and no barrier between those two was calculated.", "eV": {"r²SCAN+rVV10": 1.17, "CCSD(T) on a cluster": 1.21, "HSE06-D3(BJ)": 1.14, "rev-vdW-DF2": 1.13, "RPBE": 1.45, "ωB97M-V on a cluster": 1.33}, "agreement": "The slab's 3 methods with dispersion span 0.04 eV, or 3% of r²SCAN+rVV10's value.", "zero_point_term_to_add_eV": {"r²SCAN+rVV10": -0.08}}, {"quantity": "saddle's energy from the gas", "definition": "The energy of the saddle less that of the reactants apart. It's negative where the saddle lies below the gas's level.", "eV": {"r²SCAN+rVV10": 0.84, "CCSD(T) on a cluster": null, "HSE06-D3(BJ)": 0.62, "rev-vdW-DF2": 0.86, "RPBE": 1.73, "ωB97M-V on a cluster": 0.87}, "agreement": "The slab's 3 methods with dispersion agree on the sign, and span 0.24 eV, or 29% of r²SCAN+rVV10's value. RPBE, without dispersion, has the same sign as r²SCAN+rVV10.", "zero_point_term_to_add_eV": {"r²SCAN+rVV10": -0.07}}, {"quantity": "reverse barrier", "definition": "The energy of the saddle less that of the path's end.", "eV": {"r²SCAN+rVV10": 0.46, "CCSD(T) on a cluster": 0.69, "HSE06-D3(BJ)": 0.56, "rev-vdW-DF2": 0.46, "RPBE": 0.53, "ωB97M-V on a cluster": 0.74}, "agreement": "The slab's 3 methods with dispersion span 0.10 eV, or 22% of r²SCAN+rVV10's value.", "zero_point_term_to_add_eV": {"r²SCAN+rVV10": -0.07}}, {"quantity": "largest rise", "definition": "Each method's own largest rise from one state to a later one, between the reactants and the products, among the states that it calculated. In r²SCAN+rVV10 it's from the adsorbed complex to the saddle.", "eV": {"r²SCAN+rVV10": 1.17, "CCSD(T) on a cluster": 1.21, "HSE06-D3(BJ)": 1.14, "rev-vdW-DF2": 1.13, "RPBE": 1.73, "ωB97M-V on a cluster": 1.33}, "agreement": "The slab's 3 methods with dispersion span 0.04 eV, or 3% of r²SCAN+rVV10's value.", "zero_point_term_to_add_eV": {"r²SCAN+rVV10": -0.08}}, {"quantity": "adsorption energy", "definition": "The energy of the adsorbed complex less that of the reactants apart. It's negative where the gas binds, before it reacts. Only places near the reacting sites were searched.", "eV": {"r²SCAN+rVV10": -0.32, "CCSD(T) on a cluster": null, "HSE06-D3(BJ)": -0.52, "rev-vdW-DF2": -0.28, "RPBE": 0.27, "ωB97M-V on a cluster": -0.46}, "agreement": "The slab's 3 methods with dispersion agree on the sign, and span 0.24 eV, or 75% of r²SCAN+rVV10's value. RPBE, without dispersion, has the opposite sign to r²SCAN+rVV10.", "zero_point_term_to_add_eV": {"r²SCAN+rVV10": 0.01}}, {"quantity": "reaction energy", "definition": "The energy of the products apart less that of the reactants apart. It's negative where the step releases energy. The surface after was relaxed from this path's end, and may not be in its lowest form.", "eV": {"r²SCAN+rVV10": 0.46, "CCSD(T) on a cluster": null, "HSE06-D3(BJ)": 0.1, "rev-vdW-DF2": 0.42, "RPBE": 0.82, "ωB97M-V on a cluster": 0.18}, "agreement": "The slab's 3 methods with dispersion agree on the sign, and span 0.36 eV, or 78% of r²SCAN+rVV10's value. RPBE, without dispersion, has the same sign as r²SCAN+rVV10.", "zero_point_term_to_add_eV": {"r²SCAN+rVV10": -0.04}}, {"quantity": "reaction energy before anything leaves", "definition": "The energy of the path's end less that of the reactants apart.", "eV": {"r²SCAN+rVV10": 0.39, "CCSD(T) on a cluster": null, "HSE06-D3(BJ)": 0.06, "rev-vdW-DF2": 0.4, "RPBE": 1.2, "ωB97M-V on a cluster": 0.13}, "agreement": "The slab's 3 methods with dispersion agree on the sign, and span 0.34 eV, or 87% of r²SCAN+rVV10's value. RPBE, without dispersion, has the same sign as r²SCAN+rVV10.", "zero_point_term_to_add_eV": {"r²SCAN+rVV10": 0.01}}, {"quantity": "desorption energy of what leaves", "definition": "The energy of the products apart less that of the path's end. It includes the surface's relaxation afterwards, and no barrier to it was searched for.", "eV": {"r²SCAN+rVV10": 0.07, "CCSD(T) on a cluster": 0.04, "HSE06-D3(BJ)": 0.04, "rev-vdW-DF2": 0.02, "RPBE": -0.38, "ωB97M-V on a cluster": 0.06}, "agreement": "The slab's 3 methods with dispersion agree on the sign, and span 0.05 eV. RPBE, without dispersion, has the opposite sign to r²SCAN+rVV10.", "zero_point_term_to_add_eV": {"r²SCAN+rVV10": -0.05}}], "rate_constants": {"about": "log₁₀ of rates in s⁻¹ over one saddle at one site, by harmonic transition-state theory. Each takes its method's energies, and r²SCAN+rVV10's quantum vibrations of the atoms that the zero-point terms cover, with those under 50 cm⁻¹ raised to that. The spread is that of the methods with dispersion. It isn't the whole error, since tunnelling, other paths, anharmonic motion and the other atoms' entropy are left out. None is given where a barrier is too low for the theory, or from a molecule that the method binds by under 3kT. They haven't been checked against measurements, and aren't rates of growth or etching.", "tables": [{"of": "From the gas over the saddle. It's for a free site and an ideal gas at 1 Torr, and holds while adsorbed molecules mostly desorb again. None is given where they would mostly fill the site.", "rates": [{"celsius": 100, "log10_per_second": {"r²SCAN+rVV10": -10.4, "HSE06-D3(BJ)": -7.3, "rev-vdW-DF2": -10.5, "RPBE": -22.3, "ωB97M-V on a cluster": -10.7}, "spread_in_decades": 3.4}, {"celsius": 200, "log10_per_second": {"r²SCAN+rVV10": -7.9, "HSE06-D3(BJ)": -5.5, "rev-vdW-DF2": -8.0, "RPBE": -17.3, "ωB97M-V on a cluster": -8.2}, "spread_in_decades": 2.7}, {"celsius": 300, "log10_per_second": {"r²SCAN+rVV10": -6.3, "HSE06-D3(BJ)": -4.3, "rev-vdW-DF2": -6.4, "RPBE": -14.0, "ωB97M-V on a cluster": -6.5}, "spread_in_decades": 2.2}, {"celsius": 400, "log10_per_second": {"r²SCAN+rVV10": -5.1, "HSE06-D3(BJ)": -3.4, "rev-vdW-DF2": -5.2, "RPBE": -11.7, "ωB97M-V on a cluster": -5.3}, "spread_in_decades": 1.9}]}, {"of": "From the adsorbed complex over the saddle. The molecule can desorb instead, so this doesn't rank gases by how readily they react.", "rates": [{"celsius": 100, "log10_per_second": {"r²SCAN+rVV10": -2.4, "CCSD(T) on a cluster": null, "HSE06-D3(BJ)": -2.0, "rev-vdW-DF2": -1.9, "RPBE": null, "ωB97M-V on a cluster": -4.5}}, {"celsius": 200, "log10_per_second": {"r²SCAN+rVV10": 0.8, "CCSD(T) on a cluster": null, "HSE06-D3(BJ)": 1.1, "rev-vdW-DF2": 1.2, "RPBE": null, "ωB97M-V on a cluster": -0.9}}, {"celsius": 300, "log10_per_second": {"r²SCAN+rVV10": 2.9, "CCSD(T) on a cluster": null, "HSE06-D3(BJ)": 3.1, "rev-vdW-DF2": 3.2, "RPBE": null, "ωB97M-V on a cluster": 1.5}}, {"celsius": 400, "log10_per_second": {"r²SCAN+rVV10": 4.3, "CCSD(T) on a cluster": null, "HSE06-D3(BJ)": 4.5, "rev-vdW-DF2": 4.6, "RPBE": null, "ωB97M-V on a cluster": 3.1}}]}]}, "notes": ["A separate search over sites and conformers found no product of this equation alone that lies more than 0.05 eV below this path's.", "CCSD(T) on a cluster gave no energy for the arriving gas. Its T₁ diagnostic of 0.025 is too large for one reference to be trusted."], "states": {"about": "All of these are r²SCAN+rVV10's, unless a key names another method. An atom's number is its place in the cell, and a bonded neighbour is any atom within about 1.3 times the sum of the covalent radii, which at a saddle can be a mere contact. Energies count from the surface before the step, with any arriving gas far away. An imaginary wavenumber is from DFT's curvature along a direction that the optimiser's model gave, so its size is a lower limit. Stiff vibrations are the harmonic ones above 1300 cm⁻¹, of the atoms around the reacting bonds alone. Bader's charges are left out where their basins were doubtful, and on a slab with covalent bonds between like atoms, where their signs can mislead. Löwdin's are on another scale, and are too positive by the electrons that their orbitals miss, as their mean shows. A slab's gap and edges are those of the whole thin slab at its k-points, surface states and underside included, so they aren't the material's own. Those points omit Γ, so they can overstate even the slab's gap, and serve only to compare states. Where a molecule has no bound empty level, its LUMO is a state of its box. The dipole is the whole cell's, and is positive where its positive end is on top.", "in_order": [{"state": "the surface before the step", "is": "a minimum", "lengths_Å": {"Ge49–H67": 1.54}, "stiff_vibrations_per_cm": [2039], "bonded_neighbours_Å": {"Ge49": "H67 1.54, Ge43 2.44, Ge42 2.44, Ge40 2.44", "H67": "Ge49 1.54"}, "loewdin_charges_e": {"Ge49": 0.1, "H67": -0.02, "mean of all atoms": 0.03}, "gap_eV": {"r²SCAN+rVV10": 1.48, "HSE06-D3(BJ)": 1.82}, "band_edges_from_the_vacuum_eV": {"r²SCAN+rVV10": {"highest_filled": -4.68, "lowest_empty": -3.2}, "HSE06-D3(BJ)": {"highest_filled": -4.85, "lowest_empty": -3.02}}, "dipole_e_Å": 0.01}, {"state": "the arriving gas", "is": "a molecule of MoO₂Cl₂", "lengths_Å": {"Mo73–Cl77": 2.25}, "bonded_neighbours_Å": {"Mo73": "O74 1.68, O75 1.68, Cl77 2.25, Cl76 2.25", "Cl77": "Mo73 2.25"}, "loewdin_charges_e": {"Mo73": 1.56, "Cl77": -0.27, "mean of all atoms": 0.04}, "homo_lumo_gap_eV": {"r²SCAN+rVV10": 4.18, "HSE06-D3(BJ)": 5.28}}, {"state": "the adsorbed complex", "is": "a minimum off the path, the lowest that was found with the gas whole, which may lie at another site", "energy_eV": -0.32, "lengths_Å": {"Mo73–Cl77": 2.26, "Mo73–H67": 2.63, "Mo73–Ge49": 4.06}, "stiff_vibrations_per_cm": [1998], "bonded_neighbours_Å": {"Ge49": "H67 1.55, Ge40 2.44, Ge42 2.44, Ge43 2.44", "H67": "Ge49 1.55", "Mo73": "O75 1.67, O74 1.68, Cl76 2.26, Cl77 2.26", "Cl77": "Mo73 2.26"}, "loewdin_charges_e": {"Ge49": 0.12, "H67": -0.09, "Mo73": 1.54, "Cl77": -0.27, "mean of all atoms": 0.03}, "gap_eV": {"r²SCAN+rVV10": 0.37, "HSE06-D3(BJ)": 0.81}, "dipole_e_Å": -0.13}, {"state": "the path's start", "is": "a minimum", "energy_eV": -0.25, "lengths_Å": {"H67–Cl77": 2.65, "Mo73–Ge49": 3.63, "Ge49–H67": 1.57, "Mo73–Cl77": 2.29}}, {"state": "the saddle", "is": "a saddle", "energy_eV": 0.84, "lengths_Å": {"H67–Cl77": 1.45, "Mo73–Ge49": 2.81, "Ge49–H67": 2.04, "Mo73–Cl77": 2.63}, "angles_deg": {"Ge49–H67–Cl77": 173, "Mo73–Cl77–H67": 56, "H67–Ge49–Mo73": 50, "Cl77–Mo73–Ge49": 79}, "imaginary_wavenumber_per_cm": 284, "stiff_vibrations_per_cm": [1362], "bonded_neighbours_Å": {"Ge49": "Ge43 2.46, Ge40 2.46, Ge42 2.47, Mo73 2.81", "H67": "Cl77 1.45", "Mo73": "O75 1.68, O74 1.69, Cl76 2.28, Cl77 2.63, Ge49 2.81", "Cl77": "H67 1.45, Mo73 2.63"}, "loewdin_charges_e": {"Ge49": -0.11, "H67": 0.15, "Mo73": 1.43, "Cl77": -0.19, "mean of all atoms": 0.03}, "gap_eV": {"r²SCAN+rVV10": 0.8, "HSE06-D3(BJ)": 1.28}, "dipole_e_Å": -0.3}, {"state": "the path's end", "is": "a minimum", "energy_eV": 0.39, "lengths_Å": {"H67–Cl77": 1.31, "Mo73–Ge49": 2.61, "Ge49–H67": 3.95, "Mo73–Cl77": 3.15}, "stiff_vibrations_per_cm": [2512], "bonded_neighbours_Å": {"Ge49": "Ge42 2.45, Ge43 2.46, Ge40 2.46, Mo73 2.61", "H67": "Cl77 1.31", "Mo73": "O75 1.68, O74 1.69, Cl76 2.27, Ge49 2.61", "Cl77": "H67 1.31"}, "loewdin_charges_e": {"Ge49": -0.17, "H67": 0.24, "Mo73": 1.41, "Cl77": -0.17, "mean of all atoms": 0.03}, "gap_eV": {"r²SCAN+rVV10": 0.72, "HSE06-D3(BJ)": 1.2}, "dipole_e_Å": -0.31}, {"state": "the surface after the step", "is": "a minimum", "lengths_Å": {"Mo73–Ge49": 2.57}, "bonded_neighbours_Å": {"Ge49": "Ge43 2.45, Ge42 2.45, Ge40 2.45, Mo73 2.57", "Mo73": "O75 1.69, O74 1.69, Cl76 2.26, Ge49 2.57"}, "loewdin_charges_e": {"Ge49": -0.17, "Mo73": 1.41, "mean of all atoms": 0.03}, "gap_eV": {"r²SCAN+rVV10": 0.53, "HSE06-D3(BJ)": 0.99}, "band_edges_from_the_vacuum_eV": {"r²SCAN+rVV10": {"highest_filled": -5.08, "lowest_empty": -4.54}, "HSE06-D3(BJ)": {"highest_filled": -5.25, "lowest_empty": -4.26}}, "dipole_e_Å": -0.26}, {"state": "the leaving gas", "is": "a molecule of HCl", "lengths_Å": {"H67–Cl77": 1.28}, "stiff_vibrations_per_cm": [2971], "bonded_neighbours_Å": {"H67": "Cl77 1.28", "Cl77": "H67 1.28"}, "loewdin_charges_e": {"H67": 0.28, "Cl77": -0.19, "mean of all atoms": 0.05}, "homo_lumo_gap_eV": {"r²SCAN+rVV10": 7.77, "HSE06-D3(BJ)": 8.28}}]}, "structures": {"about": "Positions in Å of the reacting groups and the atoms that hold them, with the vacuum along +z. The slab is periodic in its plane, so two bonded atoms may be printed a cell apart. The minima and saddles are r²SCAN+rVV10's.", "the path's start": "Ge40 -6.03 8.09 14.07; Ge42 -3.99 4.58 14.02; Ge43 -1.98 8.10 14.07; Ge49 -4.00 6.91 14.73; H67 -3.98 6.79 16.29; Mo73 -4.24 7.70 18.26; O74 -3.80 9.04 17.34; O75 -5.82 7.26 17.87; Cl76 -4.32 8.42 20.40; Cl77 -2.69 6.02 18.48", "the saddle": "Ge40 -6.03 8.08 14.08; Ge42 -3.99 4.60 14.08; Ge43 -1.99 8.09 14.09; Ge49 -4.01 6.93 14.88; H67 -3.84 5.80 16.56; Mo73 -4.32 7.68 17.57; O74 -3.89 9.18 16.91; O75 -5.99 7.63 17.68; Cl76 -3.40 7.80 19.66; Cl77 -3.63 5.15 17.84", "the path's end": "Ge40 -5.99 8.08 14.06; Ge42 -3.98 4.60 14.10; Ge43 -2.00 8.08 14.07; Ge49 -4.00 6.91 14.91; H67 -5.06 3.95 17.29; Mo73 -4.06 7.48 17.46; O74 -3.98 9.14 17.18; O75 -5.61 7.15 18.00; Cl76 -2.27 7.01 18.78; Cl77 -4.08 4.38 18.04"}, "run_times": ["search for the step's paths with the learned potential PET-MAD and D3(BJ) (77 atoms): 2,863 s on 16 vCPUs (AMD EPYC).", "first guesses at the step's saddles with the learned potential PET-MAD and D3(BJ) (77 atoms): 113 s on 16 vCPUs (Intel Xeon).", "searches for saddles and their ends with a learned potential, and not DFT, 3 runs (77 atoms): 13 to 122 s each on one shared H100.", "turning groups about their bonds, with no energies: 3 s on 4 vCPUs (AMD EPYC).", "relaxations with a learned potential, and not DFT, 2 runs (75 to 77 atoms): 12 to 25 s each on one shared H100.", "checks of the proposed structures with the learned potential PET-MAD and D3(BJ), 2 runs (77 atoms): 29 to 119 s each on 8 vCPUs (AMD EPYC).", "r²SCAN+rVV10 relaxation in our DFT code, with the learned potential PET-MAD choosing the steps, 8 runs (72 to 77 atoms): 69 to 181 s each on 16 vCPUs (AMD EPYC).", "r²SCAN+rVV10 single point in our DFT code, with a search for lower electronic states, 11 runs (72 to 77 atoms): 131 to 523 s each on 16 vCPUs (AMD EPYC, Intel Xeon).", "r²SCAN+rVV10 relaxation of a molecule in our DFT code, with the learned potential PET-MAD choosing the steps, 2 runs (2 to 5 atoms): 17 to 21 s each on 8 vCPUs (AMD EPYC).", "r²SCAN+rVV10 single point of a molecule in our DFT code, with a search for lower electronic states, 2 runs (2 to 5 atoms): 18 to 25 s each on 8 vCPUs (AMD EPYC).", "r²SCAN+rVV10 search for saddles and their ends in our DFT code, with the learned potential PET-MAD choosing the steps (77 atoms): 1,706 s on 16 vCPUs (AMD EPYC).", "search for the lowest product with the learned potential PET-MAD and D3(BJ) (77 atoms): 188 s on 16 vCPUs (AMD EPYC).", "rev-vdW-DF2 single point of a molecule in our DFT code, with a search for lower electronic states, 2 runs (2 to 5 atoms): 10 to 18 s each on 8 vCPUs (AMD EPYC).", "RPBE single point of a molecule in our DFT code, with a search for lower electronic states, 2 runs (2 to 5 atoms): 6 to 9 s each on 8 vCPUs (AMD EPYC).", "HSE06-D3(BJ) single point of a molecule in our DFT code, with a search for lower electronic states, 2 runs (2 to 5 atoms): 9 to 19 s each on 8 vCPUs (AMD EPYC).", "rev-vdW-DF2 single point in our DFT code, with a search for lower electronic states (72 atoms): 76 s on 16 vCPUs (AMD EPYC).", "RPBE single point in our DFT code, with a search for lower electronic states (72 atoms): 77 s on 16 vCPUs (AMD EPYC).", "HSE06-D3(BJ) single point in our DFT code, with a search for lower electronic states (72 atoms): 20 s on one H200.", "rev-vdW-DF2 single points on 4 structures in our DFT code, with a search for lower electronic states (77 atoms): 804 s on 16 vCPUs (AMD EPYC).", "RPBE single points on 4 structures in our DFT code, with a search for lower electronic states (77 atoms): 634 s on 16 vCPUs (AMD EPYC).", "HSE06-D3(BJ) single points on 4 structures in our DFT code, with a search for lower electronic states (77 atoms): 106 s on one H200.", "r²SCAN+rVV10 force constants by finite differences in our DFT code, 5 runs (72 to 77 atoms): 544 to 1,214 s each on 16 vCPUs (AMD EPYC, Intel Xeon).", "r²SCAN+rVV10 force constants by finite differences in our DFT code, 2 runs (2 to 5 atoms): 24 to 70 s each on 8 vCPUs (AMD EPYC).", "single points of a molecule or a capped cluster in HSE06-D3(BJ), ωB97M-V, r²SCAN+rVV10, in a triple-zeta basis, in our DFT code, 7 runs (2 to 19 atoms): 3 to 37 s each on 8 vCPUs (AMD EPYC).", "CCSD(T) of a molecule or a capped cluster in a triple-zeta basis, with MP2 in a quadruple-zeta one, in our DFT code, 2 runs (5 to 14 atoms): 16 to 56 s each on 16 vCPUs (AMD EPYC).", "CCSD(T) of a molecule or a capped cluster in a triple-zeta basis, with MP2 in a quadruple-zeta one, in our DFT code, 4 runs (17 to 19 atoms): 86 to 194 s each on 32 vCPUs (AMD EPYC, Intel Xeon).", "CCSD(T) of a molecule or a capped cluster in a triple-zeta basis, with MP2 in a quadruple-zeta one, in our DFT code (2 atoms): 3 s on 8 vCPUs (AMD EPYC)."]}